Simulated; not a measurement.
{"formula": "Ca9Ge3N2", "space_group": "P-3m1", "property": "lattice thermal conductivity", "of": {"temperature_K": 300}, "method": {"name": "harmonic phonons by finite displacements in r²SCAN", "program": "Our DFT code for the forces and phonopy 4.13 for the interpolation, with our own scripts for the force constants and sums", "known_error": "In our tests of r²SCAN, 11 of 136 crystals with a measured structure had an imaginary mode, and in 7 crystals whose lowest mode was at 20i to 73i cm⁻¹, VASP's lay within 9 cm⁻¹ of it."}, "notes": ["The electrons are smeared by 0.15 eV, which weakens any anomaly that comes from the Fermi surface.", "The k-points can move a metal's low modes far: in our tests a denser mesh raised one by half in one metal, and made a large imaginary one real in another.", "The spectrum is that of this magnetic state, and weak moments that the real metal lacks could hide an instability.", "The remaining notes are on the crystal's structure and ground state.", "r²SCAN can give a metal moments that are too large, or that the real one lacks, and can choose the wrong order."], "caution": "Some of these results are doubtful; see the notes after them.", "structure": {"cell": {"a": 6.795, "c": 8.347}, "sites": [["Ca", "3e", 0.5, 0, 0], ["Ca", "6i", 0.1733, 0.8267, 0.3235], ["Ge", "1a", 0, 0, 0], ["Ge", "2d", "1/3", "2/3", 0.66], ["N", "2d", "1/3", "2/3", 0.168]], "relaxed_in": "r²SCAN", "starting_structure": "a calculated one from the Alexandria database"}, "values": {"conductivity_W_per_m_K": null}, "ground_state": {"method": "r²SCAN", "program": "our DFT code", "energy_above_hull_meV_per_atom": 1, "magnetic_order": "ferromagnetic"}, "notes_on_the_results": {"notes": ["No conductivity was calculated, since the Boltzmann equation needs every phonon to be real.", "There are imaginary modes at 2 of the 4 wavevectors that were calculated. The lowest calculated mode is 46i cm⁻¹ at A. It has 100% of its kinetic energy on Ca. Ca moves furthest. So in r²SCAN the crystal would distort at 0 K, but that functional can invent such a mode in a magnetic metal. In our test it gave a stable ferromagnet (hcp Co) a mode of about 250i cm⁻¹ in two codes, where PBEsol has a real one at 266 cm⁻¹."]}, "run_times": {"this_property": ["Our DFT code, r²SCAN single point, 82 runs (spin-polarised): from 20 s (14 atoms, 144 k-points) to 14 min (28 atoms, 256 k-points) on 16 vCPUs, summing to 6.1 h.", "phonopy, phonon spectrum and thermal properties from given force constants (14 atoms): 2 s on 4 vCPUs (Intel Xeon).", "phonopy, phonon density of states from given force constants (14 atoms): 2 s on 4 vCPUs (AMD EPYC).", "Together these used 97 vCPU-hours."]}}